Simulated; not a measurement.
{"formula": "MgMnVS4", "space_group": "Imm2", "property": "Bader charges", "method": {"name": "r²SCAN, with Bader's analysis of the density", "program": "our DFT code", "known_error": "In our tests on over 100 crystals, our DFT code's and VASP's mean charges of an element differed by 0.01 e in the median, and by about 0.3 e at most, in perchlorates, where our DFT code's match a calculation with all the electrons."}, "notes": ["A Bader charge is not an oxidation state: in a salt it's usually smaller, and in an alloy it also counts how the atoms share the space.", "Our own script averages the atoms' charges, and gives any maximum of the density on a bond between two like atoms of a non-metal or metalloid to those atoms.", "Electrons between the atoms, as in an electride, count as an atom's unless the density has a maximum there.", "The remaining notes are on the crystal's structure and ground state.", "Without a U, r²SCAN can turn an insulating sulfide or selenide with moments into a metal, as r²SCAN did GaV₄S₈ in our tests, though most such metals had no gap in HSE06 either.", "r²SCAN can give a metal moments that are too large, or that the real one lacks, and can choose the wrong order."], "structure": {"cell": {"a": 7.072, "b": 7.233, "c": 10.5}, "sites": [["Mg", "2a", 0, 0, 0], ["Mg", "2b", 0, 0.5, 0.2517], ["Mn", "4d", 0, 0.2457, 0.6134], ["V", "4c", 0.2686, 0, 0.3696], ["S", "4c", 0.235, 0, 0.6028], ["S", "4c", 0.2761, 0, 0.1342], ["S", "4d", 0, 0.2199, 0.3777], ["S", "4d", 0, 0.2606, 0.8547]], "relaxed_in": "r²SCAN", "starting_structure": "a calculated one from the Alexandria database"}, "values": {"mean_charges_e": {"Mg": 1.67, "Mn": 1.37, "V": 1.55, "S": -1.15}, "mean_basin_volumes_Å3": {"Mg": 6.4, "Mn": 10.2, "V": 9.8, "S": 27.0}}, "ground_state": {"method": "r²SCAN", "program": "our DFT code", "energy_above_hull_meV_per_atom": 52, "magnetic_order": "ferromagnetic"}, "run_times": {"this_property": ["Our DFT code, r²SCAN single point with Bader charges (14 atoms, 7×7×7 k-mesh, spin-polarised): 58 s on 16 vCPUs (AMD EPYC)."]}}